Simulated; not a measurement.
{"material": "amorphous Ga₃₀As₂₁Se₄₉", "nominal_atomic_percent": {"As": 21.0, "Ga": 30.0, "Se": 49.0}, "how_its_cells_were_made": "A learned potential (a NEP) cooled 6 melts of about 100 atoms (starting temperature 1200 K) at 0.7 K/ps, under 0.3 GPa, and another, PET-MAD, annealed them. VASP, in r²SCAN+rVV10 without spin, then relaxed each glass's atoms and volume at 0 K. The melts were cooled under a load, which was chosen to bring six trial glasses near their measured densities. So fast a quench leaves more disorder than a real glass has, and the composition may really crystallise or unmix.", "cell": "Number 3 of 6. One cell's values scatter about the glass's.", "atoms_in_the_cell": {"As": 21, "Ga": 29, "Se": 48}, "structure": {"method": "A learned potential's quench, last relaxed in r²SCAN+rVV10 by our DFT code.", "cubic_cell_side_angstrom": 13.749, "positions_angstrom": {"As": [[5.9, 12.14, 0.53], [3.75, 11.2, 11.53], [7.31, 1.08, 1.92], [5.25, 7.79, 0.12], [6.22, 11.35, 12.01], [1.49, 2.69, 13.54], [1.94, 13.33, 0.41], [8.22, 12.68, 1.13], [2.9, 13.58, 11.91], [6.75, 1.88, 5.96], [3.47, 0.86, 1.88], [8.09, 6.75, 10.54], [5.41, 0.81, 0.34], [6.06, 13.52, 10.49], [4.19, 2.79, 10.72], [4.0, 2.98, 8.25], [1.88, 3.62, 11.2], [9.28, 13.53, 12.77], [3.79, 9.98, 9.37], [6.74, 8.81, 12.17], [2.66, 9.6, 12.93]], "Ga": [[3.38, 10.24, 5.08], [11.86, 9.74, 9.62], [5.24, 4.95, 11.06], [0.81, 5.99, 2.73], [9.18, 3.8, 2.53], [7.03, 10.72, 4.51], [7.45, 7.25, 3.94], [11.64, 6.3, 8.43], [1.19, 4.28, 6.74], [11.8, 1.32, 4.02], [0.69, 1.88, 9.94], [5.63, 4.12, 3.75], [12.23, 10.18, 0.85], [12.26, 3.74, 0.65], [6.62, 5.77, 0.6], [0.06, 9.03, 4.26], [12.22, 2.51, 7.48], [5.95, 10.54, 8.31], [2.42, 11.02, 1.08], [11.4, 4.3, 10.73], [3.17, 6.73, 4.33], [0.39, 9.95, 12.12], [9.37, 8.9, 6.69], [10.81, 11.35, 3.85], [4.97, 8.15, 10.57], [12.01, 7.09, 12.14], [4.16, 12.9, 3.5], [0.52, 12.49, 4.31], [9.04, 11.48, 9.48]], "Se": [[0.6, 4.95, 0.47], [2.96, 5.2, 8.04], [3.82, 6.59, 12.21], [2.66, 12.49, 5.54], [7.13, 9.2, 2.7], [11.64, 8.48, 7.47], [11.9, 2.1, 9.91], [12.51, 4.82, 6.69], [13.19, 5.93, 10.3], [11.55, 3.68, 2.99], [13.0, 1.75, 13.38], [10.73, 13.42, 2.69], [12.67, 11.67, 12.86], [7.14, 12.73, 8.44], [7.81, 1.09, 11.3], [5.52, 9.6, 6.12], [0.87, 1.91, 7.42], [13.4, 8.12, 0.02], [12.72, 10.99, 5.45], [8.06, 9.3, 8.81], [2.66, 7.37, 2.14], [9.62, 5.09, 9.15], [8.69, 2.57, 0.59], [6.01, 6.39, 9.14], [12.65, 7.09, 3.62], [1.03, 13.3, 10.45], [10.74, 5.07, 12.95], [1.97, 4.55, 4.4], [0.41, 9.37, 9.85], [8.9, 6.84, 5.75], [0.42, 1.03, 3.82], [7.92, 3.71, 4.63], [4.61, 2.29, 4.96], [8.91, 11.35, 11.92], [10.44, 8.57, 11.24], [7.44, 4.87, 12.11], [6.39, 3.16, 8.03], [4.07, 10.54, 2.77], [9.14, 11.09, 5.7], [5.41, 6.2, 5.01], [1.95, 8.43, 5.76], [5.16, 4.06, 1.43], [11.23, 11.94, 8.94], [6.43, 12.99, 4.26], [10.43, 9.69, 2.22], [8.58, 6.13, 2.02], [0.47, 10.72, 2.48], [10.71, 1.32, 6.15]]}}, "density": {"method": "The volume that VASP's r²SCAN+rVV10 gave after the learned potential's quench.", "known_error": "It was about 4% under the measured density in 32 chalcogenide glasses and films.", "g_per_cm3": 4.72}, "thermal_conductivity": {"method": "Calculated by the harmonic theory of Allen and Feldman, in r²SCAN+rVV10 without spin, by our plane-wave PAW DFT code. That relaxed the cell's atoms again at its volume, to 0.003 eV/Å, and found its force constants by perturbation theory, at 420 eV and Γ. They were interpolated to 4×4×4 wavevectors, with the long-ranged forces of the Born charges. A mode's diffusivity sums its couplings to the others by the heat flux, and we gave that sum's delta function a Gaussian's standard deviation of 0.52 meV, which is four spacings of the lower half of the modes. The modes have Bose–Einstein statistics, and the structure is frozen at every temperature. Anharmonicity, the long free paths of sound waves, any electrons' heat and a film's interfaces are left out.", "known_error": "It usually reads low, and it failed its check on changes. For about 35 chalcogenide glasses and films at room temperature, it gave a median of about 0.75 of the measured value, and 0.6 to 1.15 for eight in ten. Most bulk selenides read about 0.7, as did Ge₂Sb₂Te₅, the best-measured film, while one laboratory's films and two Te-rich glasses mostly read high. It followed the changes among bulk Ge–Ga–Se glasses, but among like tellurides it did worse than assuming none. Other temperatures are unchecked, and many such glasses soften or crystallise below 600 K.", "at_300_k_w_per_m_k": 0.195, "along_x_y_and_z_at_300_k_w_per_m_k": [0.205, 0.183, 0.198], "by_temperature_w_per_m_k": {"100 K": 0.166, "150 K": 0.182, "200 K": 0.189, "250 K": 0.193, "300 K": 0.195, "400 K": 0.198, "500 K": 0.199, "600 K": 0.199}}, "dielectric_response": {"method": "Perturbation theory in r²SCAN+rVV10 by our DFT code, on one shifted k-point, with the ions' part from the harmonic modes at Γ. One soft mode can dominate that part in a cell.", "known_error": "These weren't checked against measurements, and defect levels in a quenched cell's gap can inflate them. In 99 chalcogenide cells the electronic constant was a median 6% above that of a method in VASP, and the static one 9%.", "electronic_dielectric_constant": 8.03, "static_dielectric_constant": 12.5, "mean_born_charges_e": {"As": 0.6, "Ga": 2.43, "Se": -1.73}}, "run_times": ["r²SCAN+rVV10 relaxation, perturbation theory with a field and Allen–Feldman sums in our DFT code (98 atoms): 3,264 s on 16 vCPUs (AMD EPYC)."]}